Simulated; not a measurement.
{"formula": "CsLiThTe3", "space_group": "Cmcm", "property": "Bader charges", "method": {"name": "r²SCAN+rVV10, with Bader's analysis of the density", "program": "our DFT code", "known_error": "In our tests on over 100 crystals, our DFT code's and VASP's mean charges of an element differed by 0.01 e in the median, and by about 0.3 e at most, in perchlorates, where our DFT code's match a calculation with all the electrons."}, "notes": ["Sites are numbered by element in the order of the structure's list, and are given only where an element's atoms differ by 0.05 e or more.", "A Bader charge is not an oxidation state: in a salt it's usually smaller, and in an alloy it also counts how the atoms share the space.", "Our own script averages the atoms' charges, and gives any maximum of the density on a bond between two like atoms of a non-metal or metalloid to those atoms.", "The values leave out spin–orbit coupling.", "The remaining notes are on the crystal's structure and ground state.", "The gap in r²SCAN+rVV10 is typically 20 to 30% too narrow, by our tests.", "With spin–orbit coupling a gap in r²SCAN+rVV10 is usually too narrow, so it needn't be nearer the real one than the gap without."], "structure": {"cell": {"a": 4.593, "b": 16.233, "c": 11.976}, "sites": [["Cs", "4c", 0, 0.2579, 0.25], ["Li", "4c", 0, 0.5405, 0.25], ["Th", "4a", 0, 0, 0], ["Te", "4c", 0, 0.9451, 0.25], ["Te", "8f", 0, 0.3731, 0.5505]], "relaxed_in": "r²SCAN+rVV10", "starting_structure": "a calculated one from the Open Quantum Materials Database"}, "values": {"mean_charges_e": {"Cs": 0.78, "Li": 0.87, "Th": 2.06, "Te": -1.24}, "charges_of_unlike_sites_e": {"Te1": -1.29, "Te2": -1.21}, "mean_basin_volumes_Å3": {"Cs": 39.7, "Li": 3.9, "Th": 24.1, "Te": 51.9}}, "ground_state": {"method": "r²SCAN+rVV10", "program": "our DFT code", "energy_above_hull_meV_per_atom": 0, "magnetic_order": "none"}, "run_times": {"this_property": ["Our DFT code, r²SCAN+rVV10 single point with Bader charges (12 atoms, 96 k-points): 46 s on 4 vCPUs (Intel Xeon)."]}}